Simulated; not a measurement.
{"formula": "CaTi2O5", "space_group": "Pmmn", "property": "band gap", "method": {"name": "HSE06, without phonons or spin–orbit coupling, but for the values that name the coupling", "program": "dft"}, "values": {"band_gap_eV": 4.83, "gap_type": "direct", "valence_top_at": "Γ", "conduction_bottom_at": "Γ", "least_direct_gap_eV": 4.83, "band_gap_with_spin_orbit_eV": 4.83}, "structure": {"origin_choice": 2, "cell": {"a": 3.607, "b": 11.599, "c": 4.902}, "sites": [["Ca", "2a", 0.25, 0.25, 0.1376], ["Ti", "4e", 0.25, 0.5982, 0.394], ["O", "2b", 0.25, 0.75, 0.54], ["O", "4e", 0.25, 0.0757, 0.4676], ["O", "4e", 0.25, 0.6271, 0.0525]], "relaxed_in": "r²SCAN", "starting_structure": "a calculated one from the Materials Project"}, "ground_state": {"method": "r²SCAN", "program": "dft", "energy_above_hull_meV_per_atom": 24, "band_gap_eV": 3.53, "magnetic_order": "none"}, "notes_on_the_results": {"notes": ["Spin–orbit coupling doesn't change the gap in r²SCAN on this structure, and so is taken not to change HSE06's.", "The remaining notes are on the crystal's structure and ground state.", "The crystal lies 24 meV per atom above another structure of this formula, one built by analogy with a form of CaGe₂O₅, in space group Pbam."], "on_the_method": {"known_error": "In our tests on 35 oxides of early transition metals to which it gave over 4 eV, HSE06's gap was always wider than the measured one, mostly an edge of absorption, by 1.0 eV on average."}}, "run_times": {"this_property": ["HSE06 single point with band energies (16 atoms, 30 k-points, bands at 3 k-points): 16 s on 16 vCPUs (AMD EPYC).", "r²SCAN+SOC single point with band energies (16 atoms, 48 k-points, with a search for the band edges over many further k-points): 10 s on 16 vCPUs (AMD EPYC).", "Together these used 6.9 vCPU-minutes.", "Of these, the runs added for a study of the band edges with spin–orbit coupling (methods run: r²SCAN+SOC) used 2.7 vCPU-minutes.", "A calculation may also rest on runs that weren't added for it."]}}